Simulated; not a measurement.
{"formula": "Pb2VCl6", "space_group": "R-3", "property": "relaxed structure and formation energy", "method": {"name": "r²SCAN+U+rVV10 (U = 1 eV on V)", "program": "dft", "known_error": "On oxides and halides with a U in our tests, it missed measured formation enthalpies by 0.03 eV per atom and volumes by 2% on average. Its competing phases and elements may have used any of our builds. Put on one zero, their energies agreed within 0.13 meV per atom in nine of ten, but about one magnetic run in fifty ended in another state."}, "notes": ["A learned potential took the relaxation's first steps, and DFT finished it. No distortion of lower symmetry was looked for, except any that an order of spins or orbitals brings, so the crystal may be unstable against one.", "The values with spin–orbit coupling rest on a further run, with no atom moved and the spins started along c. All the others leave it out. In our tests on four compounds of Pb, formation energies lay 0.12 eV per atom below measured enthalpies on average without the coupling, and 0.03 below with it.", "The hull is built from a list of measured and predicted phases of these elements, in the same method. Most of those were relaxed by a learned potential and then loosely by DFT, which in a few left the potential's cell as it was.", "The energies of the metals with a U, and of O₂, F₂ and Cl₂, each have a shift that is fitted to measured formation enthalpies.", "The formation energy is relative to fcc Pb, V's fitted energy and Cl₂'s fitted energy.", "Our list of phases has no other structure of this formula, so none was compared.", "Its gap is called direct or indirect in the zone of the magnetic cell, which is twice as large as the crystal's primitive cell and folds its bands.", "In our tests on five chlorides and bromides, the gap in r²SCAN with a U was up to 1.5 eV too narrow.", "With spin–orbit coupling a gap in r²SCAN+U+rVV10 is usually too narrow, so it needn't be nearer the real one than the gap without.", "r²SCAN+U+rVV10 can choose the wrong magnetic order, or give one to a crystal that really has none."], "structure": {"cell": {"a": 6.998, "c": 16.758}, "sites": [["Pb", "6c", 0, 0, 0.2142], ["V", "3a", 0, 0, 0], ["Cl", "18f", 0.068, 0.3122, 0.0871]], "relaxed_in": "r²SCAN+U+rVV10 (U = 1 eV on V)", "before_relaxation": {"source": "a calculated one from the Alexandria database", "space_group": "R-3", "cell": {"a": 7.332, "c": 17.314}, "sites": [["Pb", "6c", 0, 0, 0.2046], ["V", "3a", 0, 0, 0], ["Cl", "18f", 0.0413, 0.2903, 0.085]]}}, "values": {"formation_energy_eV_per_atom": -1.41, "energy_above_hull_meV_per_atom": 57, "band_gap_eV": 1.68, "gap_is_direct": false, "least_direct_gap_eV": 1.83, "density_g_per_cm3": 4.75, "volume_Å3_per_atom": 26.32, "magnetic_order": "antiferromagnetic", "kind_of_order_is_decided_in_this_method": true, "net_moment_μB_per_formula_unit": 0.0, "formation_energy_with_spin_orbit_eV_per_atom": -1.341, "band_gap_with_spin_orbit_eV": 1.27, "dimensions_of_bonding": 3, "is_polar": false, "nearest_neighbours_Å": {"V–Cl": 2.47, "Pb–Cl": 2.92}, "neighbours": {"Pb": "6 Cl (3 at 2.92 and 3 at 2.93 Å)", "V": "6 Cl at 2.47 Å [VCl₆ octahedron]", "Cl": "1 V at 2.47 Å and 2 Pb at 2.92 and 2.93 Å"}, "shortest_distances_of_other_pairs_Å": {"Pb–V": 3.59}, "lowest_mixture_of_other_formulas": [{"formula": "PbCl2", "space_group": "Pnma", "share_of_atoms": 0.667, "formation_energy_eV_per_atom": -1.389, "structure_is_from": "the Materials Project"}, {"formula": "VCl2", "space_group": "P-3m1", "share_of_atoms": 0.333, "formation_energy_eV_per_atom": -1.623, "structure_is_from": "the Materials Project"}], "energy_above_that_mixture_meV_per_atom": 57}, "notes_on_the_results": {"notes": ["Through its 6 Cl, Pb shares a face with 1 V, edges with 3 Pb, and corners with 3 V. Through its 6 Cl, V shares faces with 2 Pb, and corners with 6 Pb.", "Occupations of the d shells' natural orbitals, out of 1 for each spin, with U = 1 eV on V: V, majority 0.98 × 3, 0.17 × 2 and minority 0.14 × 2, 0.04 × 3."]}, "run_times": {"relaxation_and_ground_state": ["The learned potential PET-OMat, first guess at the structure, which DFT may not use (9 atoms): 10 s on 4 vCPUs (Intel Xeon).", "r²SCAN+U+rVV10 single point, 4 runs (spin-polarised): from 13 s (9 atoms, 50 k-points) to 17 s (18 atoms, 25 k-points, light settings) on 4 vCPUs (Intel Xeon), summing to 59 s.", "r²SCAN+U+rVV10 single point, 2 runs (18 atoms, 32 k-points, spin-polarised, light settings): 8 to 11 s each on 16 vCPUs (Intel Xeon).", "r²SCAN+U+rVV10 relaxation, 3 runs (spin-polarised): from 11 s (18 atoms, 81 k-points, 2 steps) to 40 s (9 atoms, 162 k-points, 2 steps) on 16 vCPUs (Intel Xeon), summing to 70 s.", "r²SCAN+U+rVV10 single point (9 atoms, 50 k-points, light settings): 18 s on 4 vCPUs (Intel Xeon).", "r²SCAN+U+rVV10 single point with band energies, 3 runs (18 atoms, spin-polarised): from 8 s (16 k-points, bands at 9 k-points) to 56 s (81 k-points, bands at 33 k-points) on 16 vCPUs (Intel Xeon), summing to 88 s.", "r²SCAN+U+rVV10+SOC single point with band energies, 2 runs (18 atoms, 16 k-points): 16 s (with a search for the band edges over many further k-points) and 29 s (bands at 9 k-points) on 16 vCPUs (Intel Xeon).", "Together these used 65 vCPU-minutes."]}}